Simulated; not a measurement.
{"formula": "C14H12CuN6NiO2", "space_group": "C2/c", "property": "band gap and magnetic moments under pressure", "method": {"name": "r²SCAN+rVV10, from cells of slightly less and more volume with the shape and atoms relaxed, at 0 K", "program": "dft", "known_error": "In our tests of r²SCAN on nine mostly stiff crystals without moments, the gap's dE/d ln V was on average 1.0 eV from the measured one and its dE/dP 7 meV per GPa, though a soft crystal's error per GPa can be many times that, and those tests say nothing of a magnet's slopes."}, "notes": ["The remaining notes are on the crystal's structure and ground state.", "r²SCAN binds monovalent Cu in oxides too weakly against divalent Cu and the metal, by about 0.1 eV for each Cu atom in our test against measurement. So it makes Cu₂O unstable against CuO and Cu, though the real one is stable.", "Without a U, the gap in r²SCAN+rVV10 of a compound with moments on an open d shell can be several times too narrow.", "r²SCAN+rVV10 can choose the wrong magnetic order, or give one to a crystal that really has none."], "caution": "Some of these results are doubtful; see the notes after them.", "structure": {"cell": {"a": 14.635, "b": 14.779, "c": 7.195, "beta": 109.42}, "sites": [["Cu", "4c", 0.25, 0.25, 0], ["Ni", "4e", 0, 0.5166, 0.25], ["C", "8f", 0.0239, 0.1261, 0.5244], ["C", "8f", 0.0352, 0.0331, 0.5598], ["C", "8f", 0.0897, 0.1856, 0.6468], ["C", "8f", 0.0891, 0.3949, 0.8588], ["C", "8f", 0.0918, 0.4294, 0.3581], ["C", "8f", 0.1167, 0.0055, 0.7148], ["C", "8f", 0.1781, 0.0692, 0.8325], ["O", "8f", 0.1928, 0.2036, 0.2656], ["N", "8f", 0.1453, 0.3379, 0.9222], ["N", "8f", 0.1516, 0.3753, 0.4242], ["N", "8f", 0.1645, 0.1585, 0.8027], ["H", "8f", 0.0366, 0.154, 0.0934], ["H", "8f", 0.0817, 0.2577, 0.6213], ["H", "8f", 0.1328, 0.0653, 0.2491], ["H", "8f", 0.177, 0.2611, 0.3141], ["H", "8f", 0.2395, 0.0483, 0.9565], ["H", "8f", 0.2461, 0.1781, 0.3744]], "relaxed_in": "r²SCAN+rVV10", "starting_structure": "a measured one from the Crystallography Open Database"}, "values": {"gap_slope_with_pressure_meV_per_GPa": 41.6, "gap_slope_with_log_volume_eV": -0.65, "least_direct_gap_slope_with_log_volume_eV": -0.62, "log_moment_slope_with_log_volume": null, "hydrostatic_bulk_modulus_GPa": 15.6}, "ground_state": {"method": "r²SCAN+rVV10", "program": "dft", "energy_above_hull_meV_per_atom": 246, "band_gap_eV": 1.53, "magnetic_order": "ferromagnetic", "kind_of_order_is_decided_in_this_method": false}, "notes_on_the_results": {"notes": ["With 2% less and more volume (steps of 0.02 in ln V), and the shape and atoms relaxed, in the same magnetic order, the pressure changes by +0.34 and −0.29 GPa, which is a bulk modulus of 15.6 GPa. Each 1% of volume changes a by 0.62%, b by 0.02% and c by 0.67%, and the angles too.", "The r²SCAN+rVV10 gap changes by +11 meV when squeezed and by −15 meV when stretched, so dE/d ln V is −0.65 eV and dE/dP is 41.6 meV per GPa.", "The least direct gap changes by +9 meV when squeezed and by −16 meV when stretched, so its dE/d ln V is −0.62 eV and its dE/dP is 39.7 meV per GPa. The two sides differ, so that slope is rough.", "The moments are too weak for a slope, at 0.034 μB per atom. From the squeezed cell to the stretched one, the integral of the spin density's size is 0.034, 0.034 and 0.034 μB per atom.", "A slope of under 1 eV in the volume is within the method's error, so even its sign is unsure.", "The remaining notes are on the crystal's structure and ground state.", "Its volume ends 5% smaller than in the measured structure from which it began.", "The magnetic order is undecided, since the lowest states are too close to rank with confidence."]}, "run_times": {"this_property": ["r²SCAN+rVV10 relaxation in a fixed cell, 9 runs (72 atoms, 60 k-points, spin-polarised): from 91 s (8 steps) to 3.1 min (4 steps) on 16 vCPUs, summing to 19 min.", "r²SCAN+rVV10 single point with band energies, 3 runs (72 atoms, 60 k-points, spin-polarised): from 31 s (bands at 13 k-points) to 44 s (bands at 27 k-points) on 16 vCPUs (AMD EPYC), summing to 1.9 min.", "Together these used 5.7 vCPU-hours."]}}